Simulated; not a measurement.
{"formula": "MnUSe3", "space_group": "Cmcm", "property": "Bader charges", "method": {"name": "r²SCAN, with Bader's analysis of the density", "program": "our DFT code", "known_error": "In our tests on over 100 crystals, our DFT code's and VASP's mean charges of an element differed by 0.01 e in the median, and by about 0.3 e at most, in perchlorates, where our DFT code's match a calculation with all the electrons."}, "notes": ["Sites are numbered by element in the order of the structure's list, and are given only where an element's atoms differ by 0.05 e or more.", "A Bader charge is not an oxidation state: in a salt it's usually smaller, and in an alloy it also counts how the atoms share the space.", "Our own script averages the atoms' charges, and gives any maximum of the density on a bond between two like atoms of a non-metal or metalloid to those atoms.", "The values leave out spin–orbit coupling.", "The remaining notes are on the crystal's structure and ground state.", "A partly filled 5f shell has several states in r²SCAN, and a calculation can end in one that is up to 0.1 eV per atom above the lowest, with another gap and another ranking of the magnetic orders.", "The ground state's moments on uranium are the spins alone, without the orbital moments that spin–orbit coupling brings. The real moments on uranium, and their order, may be quite different, or they may vanish.", "r²SCAN puts the filled 5f levels of uranium too high and the empty ones too low, so the real gap may be much wider than r²SCAN's.", "The ground state's two gaps alone don't show whether spin–orbit coupling has inverted the bands.", "With spin–orbit coupling a gap in r²SCAN is usually too narrow, unless the bands are inverted, so it needn't be nearer the real one than the gap without.", "r²SCAN can choose the wrong magnetic order, or give one to a crystal that really has none."], "caution": "The crystal's structure or ground state is in some doubt; see the notes after the results.", "structure": {"cell": {"a": 3.937, "b": 12.617, "c": 9.317}, "sites": [["Mn", "4a", 0, 0, 0], ["U", "4c", 0, 0.2484, 0.25], ["Se", "4c", 0, 0.913, 0.25], ["Se", "8f", 0, 0.3564, 0.5605]], "relaxed_in": "r²SCAN", "starting_structure": "a measured one from the Crystallography Open Database"}, "values": {"mean_charges_e": {"Mn": 1.18, "U": 1.97, "Se": -1.05}, "charges_of_unlike_sites_e": {"Se1": -1.02, "Se2": -1.07}, "mean_basin_volumes_Å3": {"Mn": 12.2, "U": 20.3, "Se": 27.7}}, "ground_state": {"method": "r²SCAN", "program": "our DFT code", "energy_above_hull_meV_per_atom": 7, "magnetic_order": "antiferromagnetic", "kind_of_order_is_decided_in_this_method": false}, "notes_on_the_results": {"notes": ["The remaining notes are on the crystal's structure and ground state.", "The magnetic order is undecided, since the lowest states are too close to rank with confidence.", "The gap depends on the order: in r²SCAN and on the same k-points, another state, with a net moment of 2.0 μB per formula unit, has a gap that is 0.08 eV narrower."]}, "run_times": {"this_property": ["Our DFT code, r²SCAN single point with Bader charges (10 atoms, 160 k-points, spin-polarised): 4.9 min on 16 vCPUs (AMD EPYC)."]}}